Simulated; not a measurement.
{"formula": "YbPdP", "space_group": "I4_1md", "property": "orbital make-up of the electronic states", "method": {"name": "r²SCAN, with Löwdin's projections of the states", "program": "our DFT code", "known_error": "In our tests on 61 crystals, our DFT code and VASP agreed within 0.05 eV on a centre and 1 point on a share nine times in ten, but another choice of orbitals often changes a share by 10 to 60% of itself, and typically moves a centre by 0.1 eV, or by 0.3 for an early metal's d and 0.7 for a metal's p."}, "notes": ["Our DFT code projects the states on free atoms' orbitals, made orthogonal by Löwdin's method, and our own script averages over energy, so counts and shares are approximate.", "A shell's centre is the mean energy of the middle 80% of its filled states, over all its element's atoms, and its marks are the means around their 10% and 90% points. Its count includes its share of the bonds, so a formally empty shell has one too.", "Energies are from the Fermi level, and states are counted down to −12 eV, or −17 for Yb 5d and P 3p. A shell may have gaps between its marks, so its centre is a mean and needn't be a level. Weight in a distant band can pull a mark far out, and the centre too.", "Densities of states are of both spins, and are converged to about 5%, except beside narrow peaks and in dips. Those at the Fermi level are averaged over about 0.1 eV, so beside a steep edge they take in its tail.", "The rest of the states lies in shells that aren't named, such as most elements' outer s, or in no orbital, as between the atoms. Most metals' empty p shells aren't projected on, so their neighbours' counts and shares take in part of that weight.", "The d shell of Yb is wide enough to take in part of the neighbours' states, so its weight in the filled states and at the Fermi level can be too high.", "These states are calculated without spin–orbit coupling, which would split Yb 4f.", "The remaining notes are on the crystal's structure and ground state.", "r²SCAN binds trivalent Yb too weakly, by about 0.6 eV for each Yb atom beyond its usual error, and divalent YbCl₂ by 0.4, in our tests against measurement.", "r²SCAN puts ytterbium's filled 4f states too high, which often closes a gap."], "caution": "The crystal's structure or ground state is in some doubt; see the notes after the results.", "values": {"filled_shells": {"Yb 5d": {"electrons_per_atom": 1.8, "centre_eV": null, "lower_mark_eV": null, "upper_mark_eV": -0.7}, "Yb 4f": {"electrons_per_atom": 13.7, "centre_eV": -0.59, "lower_mark_eV": -0.9, "upper_mark_eV": -0.3}, "Pd 4d": {"electrons_per_atom": 9.2, "centre_eV": -3.84, "lower_mark_eV": -5.5, "upper_mark_eV": -1.9}, "P 3p": {"electrons_per_atom": 3.7, "centre_eV": -3.56, "lower_mark_eV": -5.8, "upper_mark_eV": -0.8}}, "states_at_the_fermi_level_per_eV_per_atom": 1.14, "mean_states_per_eV_per_atom_in_ranges_from_the_fermi_level": {"−1.5 to 0 eV": 3.47, "−0.3 to 0 eV": 1.72, "0 to 0.3 eV": 0.6, "0 to 1.5 eV": 0.4}, "shares_at_the_fermi_level_percent": {"Yb 4f": 79, "P 3p": 8, "Pd 4d": 5, "Yb 5d": 5, "the rest": 2}, "states_at_the_fermi_level_per_eV_per_atom_of_its_element": {"Yb 5d": 0.18, "Yb 4f": 2.72, "Pd 4d": 0.18, "P 3p": 0.28}}, "structure": {"cell": {"a": 3.978, "c": 14.476}, "sites": [["Yb", "4a", 0, 0, 0], ["Pd", "4a", 0, 0, 0.4154], ["P", "4a", 0, 0, 0.5791]], "relaxed_in": "r²SCAN", "starting_structure": "a calculated one from the Open Quantum Materials Database"}, "ground_state": {"method": "r²SCAN", "program": "our DFT code", "energy_above_hull_meV_per_atom": 20, "magnetic_order": "antiferromagnetic", "kind_of_order_is_decided_in_this_method": false}, "notes_on_the_results": {"notes": ["Part of Yb 5d lies far down, among the s bands, which pull its lower mark down to −11.1 eV, and can pull its centre too, which comes out at −3.96 eV, so neither is given as a value.", "Within 1.5 eV of the Fermi level the density of states, per eV and atom and averaged over about 0.1 eV, is highest (13.15) at −0.65 eV. It stays above half of that from −0.78 to −0.58 eV. Within 1.5 eV of the Fermi level it is lowest (0.24) at the upper end of that range.", "The remaining notes are on the crystal's structure and ground state.", "The crystal lies 20 meV per atom above another structure of this formula, one built by analogy with a form of GdPdP, in space group P6_3/mmc.", "The magnetic order is undecided, since the lowest states are too close to rank with confidence. Only some starts reach its moments, and DFT often gives such a metal moments that the real one lacks, so this one's may not be real.", "Spin–orbit coupling takes the ground state's density of states at the Fermi level from 1.14 to 2.86 per eV per atom. So large a change may come from a sharp peak, and is then unreliable.", "Spin–orbit coupling takes the ground state's largest spin moment from 0.28 to 0.14 μB.", "Its moment on Yb probably comes from its 4f states lying too high, since divalent Yb has none."]}, "run_times": {"this_property": ["Our DFT code, r²SCAN single point with density of states (24 atoms, 5×5×5 k-mesh, 9×9×9 k-mesh for the density of states, spin-polarised): 36 min on 16 vCPUs (Intel Xeon)."]}}